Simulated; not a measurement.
{"formula": "CaIrGe2", "space_group": "Cmcm", "property": "relaxed structure and formation energy", "method": {"name": "r²SCAN", "program": "dft", "known_error": "On alloys and other crystals with few anions or none in our tests, it missed measured formation enthalpies by 0.05 eV per atom and volumes by 1.5% on average. Its competing phases and elements may have used any of our builds. Put on one zero, their energies agreed within 0.13 meV per atom in nine of ten, but about one magnetic run in fifty ended in another state."}, "notes": ["A learned potential took the relaxation's first steps, and DFT finished it. No distortion of lower symmetry was looked for, except any that an order of spins or orbitals brings, so the crystal may be unstable against one.", "The values with spin–orbit coupling rest on a further run, with no atom moved. All the others leave it out.", "The hull is built from a list of measured and predicted phases of these elements, in the same method. Most of those were relaxed by a learned potential and then loosely by DFT, which in a few left the potential's cell as it was.", "In our tests the cohesive energies of 22 transition metals missed by 0.4 eV per atom on average, and a compound carries its elements' errors in proportion.", "The states at the Fermi level are averaged over about 0.1 eV.", "A label such as Ge1 counts that element's sites, in the structure's order.", "The formation energy is relative to fcc Ca, fcc Ir and diamond Ge."], "values": {"formation_energy_eV_per_atom": -0.648, "energy_above_hull_meV_per_atom": 23, "cohesive_energy_eV_per_atom": 4.89, "band_gap_eV": 0.0, "states_at_fermi_level_per_eV_per_atom": 0.42, "unenhanced_sommerfeld_coefficient_mJ_per_K2_per_mol_of_atoms": 0.99, "density_g_per_cm3": 7.84, "volume_Å3_per_atom": 20.0, "magnetic_order": "none", "formation_energy_with_spin_orbit_eV_per_atom": -0.638, "band_gap_with_spin_orbit_eV": 0.0, "states_at_fermi_level_with_spin_orbit_per_eV_per_atom": 0.41, "dimensions_of_bonding": 3, "is_polar": false, "nearest_neighbours_Å": {"Ir–Ge": 2.4, "Ca–Ge": 3.2}, "neighbours": {"Ca": "10 Ge at 3.20 to 3.41 Å and 4 Ir at 3.26 Å", "Ir": "5 Ge (1 at 2.40, 2 at 2.46 and 2 at 2.51 Å) and 4 Ca at 3.26 Å", "Ge1": "1 Ir at 2.40 Å, 2 Ge at 2.53 Å and 6 Ca (4 at 3.24 and 2 at 3.41 Å)", "Ge2": "4 Ir (2 at 2.46 and 2 at 2.51 Å), 4 Ge at 3.02 Å and 4 Ca (2 at 3.20 and 2 at 3.39 Å)"}, "shortest_distances_of_other_pairs_Å": {"Ir–Ir": 3.94}, "lowest_mixture_of_other_formulas": [{"formula": "CaIr2Ge2", "space_group": "I4/mmm", "share_of_atoms": 0.625, "formation_energy_eV_per_atom": -0.736, "structure_is_from": "the Materials Project"}, {"formula": "CaGe2", "space_group": "R-3m", "share_of_atoms": 0.375, "formation_energy_eV_per_atom": -0.56, "structure_is_from": "the Materials Project"}], "energy_above_that_mixture_meV_per_atom": 23}, "structure": {"cell": {"a": 4.397, "b": 17.584, "c": 4.138}, "sites": [["Ca", "4c", 0, 0.1073, 0.25], ["Ir", "4c", 0, 0.3221, 0.25], ["Ge", "4c", 0, 0.4588, 0.25], ["Ge", "4c", 0, 0.7537, 0.25]], "relaxed_in": "r²SCAN", "before_relaxation": {"source": "a calculated one from the Open Quantum Materials Database", "space_group": "Cmcm", "cell": {"a": 4.393, "b": 17.585, "c": 4.241}, "sites": [["Ca", "4c", 0, 0.1075, 0.25], ["Ir", "4c", 0, 0.3222, 0.25], ["Ge", "4c", 0, 0.4596, 0.25], ["Ge", "4c", 0, 0.7519, 0.25]]}}, "notes_on_the_results": {"notes": ["Another structure of this formula, one from OQMD in space group Immm, lies 1 meV per atom above the crystal, which counts as a tie, and its volume is about 3% smaller.", "No lower state came from starting with parallel or opposed spins."]}, "run_times": {"relaxation_and_ground_state": ["The learned potential PET-MAD, first guess at the structure, which DFT may not use (8 atoms): 10 s on 4 vCPUs (Intel Xeon).", "r²SCAN single point, 9 runs (8 atoms): from 10 s (200 k-points, light settings) to 23 s (192 k-points, spin-polarised, light settings) on 4 vCPUs (AMD EPYC), summing to 2.2 min.", "r²SCAN single point, 4 runs (16 atoms, spin-polarised, light settings): from 13 s (100 k-points) to 22 s (144 k-points) on 16 vCPUs (AMD EPYC), summing to 68 s.", "r²SCAN relaxation, 2 runs (8 atoms, 7 steps): 11 s (280 k-points) and 23 s (512 k-points) on 16 vCPUs (AMD EPYC).", "r²SCAN single point with band energies (8 atoms, 270 k-points, bands at 238 k-points): 10 s on 16 vCPUs (AMD EPYC).", "r²SCAN single point with density of states (8 atoms, 140 k-points, 1,120-point k-mesh for the density of states): 8 s on 16 vCPUs (AMD EPYC).", "r²SCAN+SOC single point with density of states (8 atoms, 140 k-points, 1,120-point k-mesh for the density of states): 27 s on 16 vCPUs (AMD EPYC).", "Together these used 49 vCPU-minutes."]}}